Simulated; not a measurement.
{"formula": "BaCaPt2Zn2", "space_group": "P-3m1", "property": "orbital make-up of the electronic states", "method": {"name": "r²SCAN, with Löwdin's projections of the states", "program": "our DFT code", "known_error": "In our tests on 61 crystals, our DFT code and VASP agreed within 0.05 eV on a centre and 1 point on a share nine times in ten, but another choice of orbitals often changes a share by 10 to 60% of itself, and typically moves a centre by 0.1 eV, or by 0.3 for an early metal's d and 0.7 for a metal's p."}, "notes": ["Our DFT code projects the states on free atoms' orbitals, made orthogonal by Löwdin's method, and our own script averages over energy, so counts and shares are approximate.", "A shell's centre is the mean energy of the middle 80% of its filled states, over all its element's atoms, and its marks are the means around their 10% and 90% points. Its count includes its share of the bonds, so a formally empty shell has one too.", "In our tests against measurement (in arXiv:1505.05245 and arXiv:2007.11150), r²SCAN put the d states of Zn and Cd 1.6 to 3.2 eV too high.", "Energies are from the Fermi level, and states are counted down to −12 eV, or −17 for Ba 5p and Zn 3d. A shell may have gaps between its marks, so its centre is a mean and needn't be a level. Weight in a distant band can pull a mark far out, and the centre too.", "Densities of states are of both spins, and are converged to about 5%, except beside narrow peaks and in dips. Those at the Fermi level are averaged over about 0.1 eV, so beside a steep edge they take in its tail.", "The empty d shells of Ba and Ca are projected on for the shares, and not for the counts.", "The d shells of Ba and Ca are wide enough to take in part of the neighbours' states, so their weight at the Fermi level can be too high.", "These states are calculated without spin–orbit coupling, which would split Ba 5p and Pt 5d."], "caution": "Some of these results are doubtful; see the notes after them.", "values": {"filled_shells": {"Ba 5p": {"electrons_per_atom": 6.0, "centre_eV": -13.8, "lower_mark_eV": -14.0, "upper_mark_eV": -13.6}, "Pt 5d": {"electrons_per_atom": 9.5, "centre_eV": -3.0, "lower_mark_eV": -4.2, "upper_mark_eV": -2.3}, "Zn 3d": {"electrons_per_atom": 10.0, "centre_eV": -7.47, "lower_mark_eV": -7.6, "upper_mark_eV": -7.3}}, "states_at_the_fermi_level_per_eV_per_atom": 0.35, "mean_states_per_eV_per_atom_in_ranges_from_the_fermi_level": {"−1.5 to 0 eV": 0.28, "−0.3 to 0 eV": 0.25, "0 to 0.3 eV": 0.47, "0 to 1.5 eV": 0.62}, "shares_at_the_fermi_level_percent": {"Ba 5d": 18, "Pt 5d": 13, "Ca 3d": 12, "Zn 3d": 1, "the rest": 55}, "states_at_the_fermi_level_per_eV_per_atom_of_its_element": {"Ba 5d": 0.39, "Ca 3d": 0.25, "Pt 5d": 0.14, "Zn 3d": 0.006}}, "structure": {"cell": {"a": 4.409, "c": 8.237}, "sites": [["Ba", "1a", 0, 0, 0], ["Ca", "1b", 0, 0, 0.5], ["Pt", "2d", "1/3", "2/3", 0.2837], ["Zn", "2d", "1/3", "2/3", 0.7074]], "relaxed_in": "r²SCAN", "starting_structure": "a calculated one from the Alexandria database"}, "ground_state": {"method": "r²SCAN", "program": "our DFT code", "energy_above_hull_meV_per_atom": 22, "magnetic_order": "none"}, "notes_on_the_results": {"notes": ["Within 1.5 eV of the Fermi level the density of states, per eV and atom and averaged over about 0.1 eV, is highest (0.74) at +1.20 eV. Within 1.5 eV of the Fermi level it is lowest (0.23) at −0.25 eV.", "The rest of the states lies in shells that aren't named, such as most elements' outer s, or in no orbital, as between the atoms. At the Fermi level it is so large that the named shells are a poor description. Most metals' empty p shells aren't projected on, so their neighbours' counts and shares take in part of that weight."]}, "run_times": {"this_property": ["Our DFT code, r²SCAN single point with density of states, 2 runs (6 atoms, 405 k-points, 2,312-point k-mesh for the density of states): 12 to 13 s each on 16 vCPUs (AMD EPYC).", "Of these, the runs added for the analysis of the shells (methods run: r²SCAN) used 3.2 vCPU-minutes.", "Of these, the runs added for the analysis of the Fermi level (methods run: r²SCAN) used 3.5 vCPU-minutes.", "A calculation may also rest on runs that weren't added for it."]}}